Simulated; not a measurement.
{"fragment": "CH3NCNCH3", "formula": "C3H6N2", "covered_by": "Si*, 18 in the cell, or 16.1 a nm²", "face": "CoSi₂(111)", "about": "Part of a network of reactions for the thermal atomic layer deposition of CoSi2 on itself. The slab was cut from the crystal at rev-vdW-DF2's lattice (a = 5.349 Å), and is 10.7 Å thick, with its lowest 50% of atoms held and Si outermost. In rev-vdW-DF2 it had the lowest surface energy of 18 endings of 9 low-index faces that aren't polar, each in its smallest cell, at chemical potentials midway between those of the film's equilibria with its two neighbouring solids. In rev-vdW-DF2's tests of this slab with Cl, CO and an adatom, a finer k-mesh than the energies' moved an energy of adsorption by up to 0.02 eV (1.6%), a wider cell (where the site was the same) by 0.01 eV (1.2%), and more held layers by 0.09 eV (7.5%), where the percentages are of those energies' mean size.", "method": "Plane-wave PAW DFT in our DFT code. rev-vdW-DF2 made the structures and vibrations, from starts that learned potentials proposed, and r²SCAN+rVV10, optB88-vdW and RPBE are single points on those structures. optB88-vdW is close kin to rev-vdW-DF2, so their agreement shows little. RPBE has no dispersion, so it binds large fragments too weakly, to the slab and to each other. A star marks what is adsorbed. Energies are electronic, with no zero-point energy unless they say so. PET-MAD ran with D3 dispersion. The slab is Co36Si72, with its lowest 54 atoms held, in a cell of 1.12 nm² by 30 Å, with a dipole correction. Its k-mesh is 2×2 shifted for structures and 3×3 shifted for energies, which are extrapolated from a Gaussian smearing of 0.2 eV. Each energy had a search for lower electronic states. rev-vdW-DF2's also tested for a magnet, and the other methods have spin only where it found one. In a bond or a structure the slab's atoms are marked (s) and the layer's (l), and z is from the slab's highest atom under the layer alone. Atoms count as bonded within 1.22 times the sum of their covalent radii plus 0.1 Å, and hollows of different stacking aren't told apart. Wavenumbers are with the slab held still, so by the reduced mass the stretch of a bond to one of its atoms is too low, by up to about half where that atom is much the lighter. The layer is held still too, so the stretch of a heavy atom's bond to one of its light atoms can be several times too low. The layer serves as the surface. Its atoms stay near their places in the lowest arrangement found in which all touch the slab, and none of the slab's moves by over about 1.8 Å. Each energy is taken against that layer alone. Whatever the equation names is added to the whole layer. Whether such a layer would form, or last at a process's temperature, isn't tested here.", "the_layer_alone_in_rev-vdW-DF2": {"copies_by_their_bonds": {"Si to 1 Si": 9, "Si to 1 Co and 3 Si": 9}, "contacts_of_bonding_length_between_copies": {"Si–Si": 27}}, "known_errors": ["Against 9 binding energies of H, O and small molecules on Ru, Rh and Ir, derived from measurements, the mean absolute error was 0.33 eV (29% of the mean size) in rev-vdW-DF2, 0.49 (43%) in r²SCAN+rVV10, 0.33 (29%) in optB88-vdW and 0.29 (25%) in RPBE. In rev-vdW-DF2, all of them were too strong. RPBE's error is mostly that of NH₃ and two alkanes, which it binds too weakly or not at all. In rev-vdW-DF2, 7 differences between them of over 0.2 eV (0.61 on average) were 25% off, and 100% had the right sign. So rev-vdW-DF2 missed our pass mark (0.2 eV and 25%, with differences under 50% off and 85% right in sign). Trends between faces are barely tested. No measured case had a halogen, a precursor or a large ligand, or was on Mo or a compound.", "That check is of clean faces. Among spectators only two values were checked, water's binding among O on Ru and CO's barrier to burning among O on Rh (with 0.44 of a layer, against the measured 0.5), and the mean absolute error was 0.18 eV (20% of the mean size) in rev-vdW-DF2, 0.33 (37%) in r²SCAN+rVV10, 0.18 (21%) in optB88-vdW and 0.27 (30%) in RPBE. These are too few for a pass.", "A lower arrangement may exist. A fragment that is no step's reactant has seldom had such a start.", "Of 161 random states and tops on covered faces, a search twice as long from another seed found one lower by over 0.1 eV for 29 (18%), by 1.12 eV at most, and only a higher one for 25. It found one for 1 of the 2 that had none.", "In 14 random cases with no spin in the narrower cells, VASP's r²SCAN+rVV10 gave the saddles' heights over their two ends within 0.008 eV of this program's on average (1.0% of their mean size), and 0.04 eV at worst."], "search": "The learned potential PET-MAD relaxed 112 starts, and then 96 changes to the lowest. Another learned potential relaxed the lowest again, with more starts. DFT relaxed 3 of the proposed structures.", "reaction": "CH3NCNCH3(g) → CH3NCNCH3*", "its_energy_eV": {"covered": {"rev-vdW-DF2": -1.63, "r²SCAN+rVV10": -1.86, "optB88-vdW": -1.69, "RPBE": -0.62, "range": "1.24 eV, 86% of their mean size (0.23 eV without RPBE)", "signs": "agree"}, "clean": {"rev-vdW-DF2": -2.44, "r²SCAN+rVV10": -2.82, "optB88-vdW": -2.39, "RPBE": -1.29}}, "rise_from_the_clean_face_eV": {"rev-vdW-DF2": 0.81, "r²SCAN+rVV10": 0.96, "optB88-vdW": 0.71, "RPBE": 0.67, "range": "0.29 eV, 37% of their mean size (0.25 eV without RPBE)", "signs": "agree"}, "in_rev-vdW-DF2": {"bonded": "C to 1 Si; N to 1 Si", "bonded_on_the_clean_face": "N to 1 Si (×2); C to 1 Co and 2 Si", "bonds_to_the_slab_Å": {"C6–Si(l)": [2.01], "N7–Si(l)": [1.77]}, "own_bonds_Å": {"C1–N5": 1.44, "N5–C6": 1.27, "C6–N7": 1.4, "N7–C8": 1.47}, "bader_charge_e": -1.22, "bader_charges_e": {"C1": 0.37, "N5": -1.13, "C6": 0.53, "N7": -1.41, "C8": 0.33}, "work_function_eV": {"the_layer_alone": 5.13, "with_it": 4.73}, "structure_Å": "C1 0.00 0.00 5.60; H2 -0.97 0.21 6.07; H3 0.55 -0.69 6.25; H4 -0.20 -0.54 4.63; N5 0.74 1.22 5.41; C6 1.11 1.60 4.25; N7 1.81 2.81 4.10; C8 2.04 3.58 5.33; H9 2.58 4.50 5.08; H10 1.09 3.82 5.82; H11 2.65 2.99 6.04; Si(l) 0.63 0.60 2.58; Si(l) 2.28 3.50 2.54"}, "run_times": ["a search for a fragment's layers with the learned potential PET-MAD (134 atoms): 4,875 s on 16 vCPUs (AMD EPYC).", "anneals by molecular dynamics, and relaxations with a learned potential, and not DFT (126 atoms): 145 s on one shared H100.", "relaxations with a learned potential, and not DFT, 2 runs (126 to 137 atoms): 2 to 29 s each on one shared H100.", "rev-vdW-DF2 relaxation of a slab in our DFT code, 6 runs (126 to 137 atoms): 55 to 288 s each on 16 vCPUs (AMD EPYC, Intel Xeon).", "rev-vdW-DF2 single point on a slab in our DFT code, with a search for lower electronic states, 4 runs (126 to 137 atoms): 33 to 541 s each on 16 vCPUs (AMD EPYC).", "a search for a fragment's poses with the learned potential PET-MAD (137 atoms): 1,771 s on 16 vCPUs (AMD EPYC).", "r²SCAN+rVV10 single point on a slab in our DFT code, with a search for lower electronic states, 2 runs (126 to 137 atoms): 220 to 514 s each on 16 vCPUs (AMD EPYC, Intel Xeon).", "optB88-vdW single point on a slab in our DFT code, with a search for lower electronic states, 2 runs (126 to 137 atoms): 59 to 64 s each on 16 vCPUs (AMD EPYC).", "RPBE single point on a slab in our DFT code, with a search for lower electronic states, 2 runs (126 to 137 atoms): 60 to 95 s each on 16 vCPUs (AMD EPYC, Intel Xeon).", "rev-vdW-DF2 force constants of an adsorbate by finite differences in our DFT code, 2 runs (137 atoms): 652 to 974 s each on 16 vCPUs (AMD EPYC, Intel Xeon)."]}